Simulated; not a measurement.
{"formula": "HfCo4B4", "space_group": "P4_2/n", "property": "magnetic moments under pressure", "method": {"name": "r²SCAN, from cells of slightly less and more volume with the shape and atoms relaxed, at 0 K", "program": "dft", "known_error": "In our tests of r²SCAN on three strongly magnetic metals, the net moment's fall with pressure was within 12% of the measured one in two of them, but three times too small in YFe₂, and in 29 crystals whose d ln m/d ln V was 1 or more, another meta-GGA found no magnetic order in half, and typically differed by a factor of two in the rest."}, "notes": ["The values leave out spin–orbit coupling.", "The remaining notes are on the crystal's structure and ground state.", "r²SCAN puts the magnetic metals Cr, Fe and Co too low in energy beside many of their compounds, so one that has been made can seem unstable, most of all where that element is among its competing phases.", "r²SCAN can give a metal moments that are too large, or that the real one lacks, and can choose the wrong order."], "caution": "Some of these results are doubtful; see the notes after them.", "structure": {"origin_choice": 2, "cell": {"a": 4.928, "c": 6.752}, "sites": [["Hf", "2a", 0.25, 0.25, 0.25], ["Co", "8g", 0.0011, 0.2225, 0.6164], ["B", "8g", 0.072, 0.7747, 0.0842]], "relaxed_in": "r²SCAN", "starting_structure": "a calculated one from the Alexandria database"}, "values": {"log_moment_slope_with_log_volume": 4.24, "hydrostatic_bulk_modulus_GPa": 256}, "ground_state": {"method": "r²SCAN", "program": "dft", "energy_above_hull_meV_per_atom": 51, "magnetic_order": "antiferromagnetic"}, "notes_on_the_results": {"notes": ["With 2% less and more volume (steps of 0.02 in ln V), and the shape and atoms relaxed, in the same magnetic order, the pressure changes by +5.30 and −4.95 GPa, which is a bulk modulus of 256 GPa. Each 1% of volume changes a by 0.33% and c by 0.33%.", "The integral of the spin density's size, which is 0.34 μB per atom, changes by −9.35% when squeezed and by +7.62% when stretched, so d ln m/d ln V is 4.24.", "Its elastic constants didn't settle whether the structure is mechanically stable, and these results are for it with its symmetry kept.", "The remaining notes are on the crystal's structure and ground state.", "The crystal's relaxation began in space group P4_2/nmc with 18 atoms in the primitive cell, and didn't keep that symmetry."]}, "run_times": {"this_property": ["r²SCAN relaxation in a fixed cell, 5 runs (36 atoms, 245 k-points, spin-polarised): from 1.8 min (2 steps) to 4.1 min (4 steps) on 16 vCPUs (Intel Xeon), summing to 13 min."]}}